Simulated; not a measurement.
{"formula": "In2Ge2O7", "space_group": "Fd-3m", "property": "doping limits", "method": {"name": "r²SCAN supercells of the charged native defects, at one k-point, corrected for their size, and set against HSE06's band edges", "program": "VASP 6.6.1, with our DFT code for the band edges and the permittivity, and pydefect 0.10.1 for the correction", "known_error": "Where two crystals' limits differed by 0.75 eV or more, the one with the lower value had reached the higher measured carrier density in 26 of 26 p-type pairs, mostly against three oxides, and 36 of 47 n-type ones, and in wide gaps the limits can be too hopeful by 0.7 eV or more."}, "notes": ["The limits are from vacancies of In, Ge and O; interstitial In, Ge and O; the antisites O on Ge, O on In, Ge on O, Ge on In, In on O and In on Ge. Net charges are in brackets, with any spin. With its electrons paired, each is taken at its usual charges, or, if it has none, at growing charges of both signs, up to one that is too great for it, and beyond 4 only as far as its ions' full charges lead. Unpaired electrons are tried where one of those states has a level for them. A listed state needn't be the defect's stable one anywhere in the gap, and at a high charge may include carriers that the host traps beside it. The supercell has 88 atoms, and its images lie 9.7 Å apart. There, at one mean-value k-point, away from Γ, VASP relaxed 109 defect structures with PBEsol, and then, with r²SCAN, each defect's best at each charge that it held. A relaxation stops, often at its first step in the second functional, once it is predicted to gain under 4 meV more in the first or 8 meV in the second, and that gain is counted. One that runs out of steps may have up to 50 meV left. The size correction (after Kumagai and Oba) uses a static permittivity of 19.8.", "A limit is the Fermi level at which the first of these native defects costs nothing, and says nothing of whether a dopant dissolves or is shallow.", "The remaining notes are on the crystal's structure and ground state.", "The gap of an oxide of Zn, Cd, In or tetravalent Sn in r²SCAN is often half the real one."], "caution": "Some of these results are doubtful; see the notes after them.", "values": {"host_band_gap_eV": 3.09, "p_type_limit_above_valence_band_eV": 1.49, "n_type_limit_below_conduction_band_eV": -0.84, "growth_for_these_limits": "the best for each doping"}, "structure": {"origin_choice": 2, "cell": {"a": 9.738}, "sites": [["In", "16c", 0, 0, 0], ["Ge", "16d", 0.5, 0.5, 0.5], ["O", "8a", 0.125, 0.125, 0.125], ["O", "48f", 0.4214, 0.125, 0.125]], "relaxed_in": "r²SCAN", "starting_structure": "a calculated one from the Materials Project"}, "ground_state": {"method": "r²SCAN", "program": "our DFT code", "energy_above_hull_meV_per_atom": 0, "magnetic_order": "none"}, "notes_on_the_results": {"notes": ["Aligned by the mean electrostatic potential, HSE06's valence-band top lies 0.80 eV below r²SCAN's, and its conduction-band bottom 0.21 eV above r²SCAN's, whose gap is 2.07 eV with the supercell's settings. The chemical potentials are bounded by the crystal's competing phases, calculated in our DFT code with r²SCAN at 0 K, and by O₂ at 1000 K and 1 bar, with free energies from CODATA and the NIST-JANAF tables. Any lower form of its own formula is ignored.", "p-type limit: 1.49 eV, counted from the valence-band top into the gap. With the Fermi level there, the O vacancy (2+) costs nothing. This is in the growth that favours p-type doping most, with chemical potentials, counted from the elements at 0 K, of −3.02 eV for In, −3.25 eV for Ge and −1.10 eV for O, in equilibrium with O₂ gas at 1000 K and 1 bar and solid GeO₂ from the Materials Project.", "In that growth, with the Fermi level at the valence-band top, the formation energies, in the order in which the donors would pin it, are −2.98 eV for the O vacancy (2+), −4.63 eV for Ge on O (6+), −2.34 eV for interstitial Ge (4+), −2.51 eV for In on O (5+), −1.69 eV for Ge on O (5+, spin 1/2), −0.33 eV for Ge on In (+), −0.15 eV for interstitial In (3+), −0.17 eV for Ge on O (4+), 0.00 eV for In on O (4+, spin 1/2), 0.16 eV for interstitial Ge (3+, spin 1/2), 1.51 eV for Ge on O (3+, spin 1/2), 1.95 eV for In on O (3+), 2.41 eV for interstitial Ge (2+), 3.06 eV for interstitial In (2+, spin 1/2), 3.67 eV for Ge on O (2+), 6.01 eV for O on Ge (3+, spin 1/2), 5.05 eV for In on O (2+, spin 1/2), 6.79 eV for O on Ge (2+, spin 2), 5.90 eV for interstitial In (+), 7.88 eV for O on Ge (+, spin 3/2) and 7.96 eV for In on O (+). Around the O vacancy (2+), its 2 nearest Ge (at first 1.88 Å away) move about 0.2 Å outwards.", "n-type limit: −0.84 eV, counted from the conduction-band bottom into the gap, and so inside the band. Only with the Fermi level there would the In vacancy (3−) cost nothing. This is in the growth that favours n-type doping most, with chemical potentials, counted from the elements at 0 K, of −0.50 eV for In, 0.00 eV for Ge and −2.75 eV for O, in equilibrium with elemental Ge and solid In₂O₃ from the Materials Project.", "In that growth, with the Fermi level at the conduction-band bottom, the formation energies, in the order in which the acceptors would pin it, are 2.53 eV for the In vacancy (3−), 1.80 eV for Ge on In (−), 7.73 eV for the Ge vacancy (4−), 2.10 eV for In on Ge (−), 4.24 eV for the In vacancy (2−, spin 1/2), 8.16 eV for O on In (3−), 5.47 eV for interstitial O (2−), 8.44 eV for the Ge vacancy (3−, spin 1/2), 12.06 eV for O on Ge (4−), 9.84 eV for In on O (3−), 6.57 eV for Ge on O (2−), 8.07 eV for O on In (2−, spin 1/2), 12.37 eV for O on Ge (3−, spin 1/2), 8.66 eV for In on O (2−, spin 1/2), 5.76 eV for interstitial O (−, spin 1/2), 11.96 eV for O on Ge (2−), 6.56 eV for Ge on O (−, spin 1/2), 7.73 eV for In on O (−), 9.49 eV for O on In (−) and 12.65 eV for O on Ge (−, spin 1/2). Where a defect costs more at a greater charge, by these energies it never takes that charge with the Fermi level in the gap. Around the In vacancy (3−), its 8 nearest O (at first 2.11 to 2.40 Å away) move about 0.15 Å outwards.", "HSE06 often falls short in a gap this wide. DD-RSH-CAM, a hybrid whose exact exchange follows the crystal's screening in r²SCAN, puts the band edges 4.1 eV apart, by our DFT code and without spin–orbit coupling. In oxides that is often 0.5 eV or more too wide. With its edges in place of HSE06's, the same defects would give a p-type limit of 2.37 eV and an n-type limit of −0.66 eV. In our tests on four oxides and nitrides, published n-type limits lay within about 0.2 eV of DD-RSH-CAM's, and three p-type ones between the two hybrids'.", "O on Ge (4+), O on In (+) and Ge on In (2+) are left out, since each doesn't hold that charge here, and takes electrons from the valence band or from distant atoms. O on Ge (6−), O on Ge (5−), O on In (5−), O on In (4−), Ge on O (4−), Ge on O (3−), In on Ge (3−) and In on Ge (2−) are left out, since each doesn't hold that charge here, and gives electrons to the conduction band or to distant atoms. Whether a defect holds a charge was tested only in PBEsol or r²SCAN, so a state that is left out might be held with the Fermi level between r²SCAN's band edge and HSE06's. The n-type limit lies beyond r²SCAN's own band edge, so such a state could pin the Fermi level sooner. A hole or an electron in a wide orbital that is made of a band's own states is taken to move with that band's edge from r²SCAN to HSE06. The formation energies above include that change, which is 0.21 eV for interstitial In (2+, spin 1/2) and 0.21 eV for Ge on O (5+, spin 1/2). Far inside a band, a charge state that wasn't calculated can form first. So may one that the defect doesn't hold at the band's edge. Such a limit can therefore be too hopeful, by up to about 1 eV."]}, "run_times": {"this_property": ["Our DFT code, r²SCAN single point (22 atoms, 4×4×4 k-mesh): 5 s on 4 vCPUs (AMD EPYC 9R45).", "Our DFT code, HSE06 single point with band energies (22 atoms, 4×4×4 k-mesh, bands at 1 k-point): 37 s on 16 vCPUs (AMD EPYC).", "Our DFT code, r²SCAN single point with band energies (22 atoms, 5×5×5 k-mesh, bands at 4 k-points): 7 s on 4 vCPUs (AMD EPYC 9R45).", "Our DFT code, r²SCAN DFPT Γ-point phonons, permittivity and Born charges with their ground state (22 atoms, 4×4×4 k-mesh, further k-points of its own for the field's response): 2.2 min on 4 vCPUs (Intel Xeon).", "pydefect, finite-size charge corrections, 154 runs: 2 to 4 s each on 4 vCPUs (AMD EPYC), summing to 6.4 min.", "Our DFT code, r²SCAN DFPT permittivity and Born charges with their ground state (22 atoms, 4×4×4 k-mesh, further k-points of its own for the field's response): 1.9 min on 4 vCPUs (Intel Xeon Platinum 8259CL).", "Our DFT code, RPA@r²SCAN dielectric matrix at one q-point with its ground state (22 atoms, 4 k-points, 963 empty bands, 150 eV screening cutoff): 11 s on 16 vCPUs (AMD EPYC).", "Our DFT code, DD-RSH-CAM single point (22 atoms, 4×4×4 k-mesh): 31 s on 16 vCPUs (AMD EPYC).", "Our DFT code, DD-RSH-CAM's screened stand-in single point with band energies (22 atoms, 4×4×4 k-mesh, bands at 1 k-point): 56 s on 16 vCPUs (Intel Xeon).", "Its runs, timed or not, include those on the perfect crystal, and any on an element, but not those behind its hull of competing phases."]}}